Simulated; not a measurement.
{"formula": "Cs3Ce3ThSe8", "space_group": "R-3m", "property": "relaxed structure and formation energy", "method": {"name": "r²SCAN+rVV10", "program": "our DFT code"}, "notes": ["A learned potential took the relaxation's first steps, and DFT finished it. No distortion of lower symmetry was looked for, except any that an order of spins or orbitals brings, so the crystal may be unstable against one.", "The values with spin–orbit coupling rest on a further run, with no atom moved and the spins started along c. All the others leave it out. In our tests on ThN and ThTe, the coupling raised the formation energy by 0.01 eV per atom in our DFT code, but by 0.06 and 0.03 in VASP.", "The hull is built from a list of measured and predicted phases of these elements, in the same method. Most of those were relaxed by a learned potential and then loosely by DFT, which in a few left the potential's cell as it was.", "In our tests the cohesive energies of Th to Cm missed by up to 1 eV per atom.", "A label such as Se1 counts that element's sites, in the structure's order.", "The formation energy is relative to bcc Cs, fcc Ce, fcc Th and trigonal Se.", "Our list of phases has no other structure of this formula, so none was compared.", "r²SCAN leaves the 4f electron of trivalent Ce at the Fermi level, which can make an insulator a metal. A partly filled 4f shell has several states in r²SCAN, and a calculation can end in one that is up to 0.1 eV per atom above the lowest.", "Thorium has no stable isotope, so this crystal is radioactive.", "r²SCAN+rVV10 can choose the wrong magnetic order, or give one to a crystal that really has none.", "The moment on Ce is the spin alone, without the orbital moment, which opposes the spin and is usually larger."], "caution": "Some of these results are doubtful; see the notes after them.", "structure": {"cell": {"a": 8.729, "c": 25.248}, "sites": [["Cs", "9d", 0.5, 0, 0.5], ["Ce", "9e", 0.5, 0, 0], ["Th", "3a", 0, 0, 0], ["Se", "6c", 0, 0, 0.2702], ["Se", "18h", 0.163, 0.837, 0.0624]], "relaxed_in": "r²SCAN+rVV10", "before_relaxation": {"source": "a calculated one from the Alexandria database", "space_group": "R-3m", "cell": {"a": 8.783, "c": 25.52}, "sites": [["Cs", "9d", 0.5, 0, 0.5], ["Ce", "9e", 0.5, 0, 0], ["Th", "3a", 0, 0, 0], ["Se", "6c", 0, 0, 0.271], ["Se", "18h", 0.1633, 0.8367, 0.0615]]}}, "values": {"formation_energy_eV_per_atom": -2.016, "energy_above_hull_meV_per_atom": 11, "cohesive_energy_eV_per_atom": 4.9, "band_gap_eV": 0.92, "gap_is_direct": true, "least_direct_gap_eV": 0.92, "density_g_per_cm3": 5.03, "volume_Å3_per_atom": 37.03, "magnetic_order": "ferrimagnetic", "kind_of_order_is_decided_in_this_method": false, "net_moment_μB_per_formula_unit": 1.0, "formation_energy_with_spin_orbit_eV_per_atom": -2.014, "band_gap_with_spin_orbit_eV": 0.87, "dimensions_of_bonding": 3, "is_polar": false, "nearest_neighbours_Å": {"Th–Se": 2.92, "Ce–Se": 2.98, "Cs–Se": 3.63}, "neighbours": {"Cs": "6 Se at 3.63 Å", "Ce": "6 Se (2 at 2.98 and 4 at 3.00 Å) [CeSe₆ octahedron, angles 84 to 96°]", "Th": "6 Se at 2.92 Å [ThSe₆ octahedron, angles 86 to 94°]", "Se1": "3 Ce at 2.98 Å and 3 Cs at 3.63 Å", "Se2": "1 Th at 2.92 Å, 2 Ce at 3.00 Å and 2 Cs at 3.63 Å"}, "lowest_mixture_of_other_formulas": [{"formula": "CsCeSe2", "space_group": "R-3m", "share_of_atoms": 0.8, "formation_energy_eV_per_atom": -2.023, "structure_is_by_analogy": true}, {"formula": "ThSe2", "space_group": "Pnma", "share_of_atoms": 0.2, "formation_energy_eV_per_atom": -2.036, "structure_is_from": "the Materials Project"}], "energy_above_that_mixture_meV_per_atom": 11}, "notes_on_the_results": {"notes": ["The lowest orders that were compared lie within 1 meV per magnetic atom of each other, so in this method the crystal would order only below about 10 K, if at all, unless other pairs of spins couple more strongly.", "Through its 6 Se, Ce shares edges with 4 Ce and 2 Th. Through its 6 Se, Th shares edges with 6 Ce. That count leaves out Cs.", "The relaxed crystal is itself among the listed phases, one from Alexandria.", "The magnetic order is undecided, since the lowest states are too close to rank with confidence.", "The band gap is direct, at Γ. Both edges of the gap belong to the majority spin.", "Beside the open 4f shell of trivalent Ce, the gap in r²SCAN+rVV10 usually opens at the 4f levels, and one of this size was typically a third of HSE06's in our tests."], "on_the_method": {"known_error": "On compounds with a large volume per atom in our tests, it missed measured formation enthalpies by 0.06 eV per atom and volumes by 1.7% on average. Its competing phases and elements may have used any of our builds. Put on one zero, their energies agreed within 0.13 meV per atom in nine of ten, but about one magnetic run in fifty ended in another state."}}, "run_times": {"relaxation_and_ground_state": ["The learned potential PET-MAD, first guess at the structure, which DFT may not use (15 atoms): 12 s on 4 vCPUs (AMD EPYC).", "Our DFT code, r²SCAN+rVV10 single point, 4 runs (15 atoms, spin-polarised): from 96 s (25 k-points, light settings) to 4.8 min (25 k-points) on 4 vCPUs (Intel Xeon), summing to 10 min.", "Our DFT code, r²SCAN+rVV10 single point, 4 runs (spin-polarised): from 34 s (15 atoms, 25 k-points, light settings) to 6.8 min (30 atoms, 18 k-points, light settings) on 16 vCPUs (Intel Xeon), summing to 11 min.", "Our DFT code, r²SCAN+rVV10 relaxation, 4 runs (spin-polarised): from 2.6 min (15 atoms, 108 k-points, 2 steps) to 15 min (30 atoms, 54 k-points, 2 steps) on 16 vCPUs (Intel Xeon), summing to 26 min.", "Our DFT code, r²SCAN+rVV10 single point (15 atoms, 25 k-points, light settings): 13 s on 4 vCPUs (Intel Xeon).", "Our DFT code, r²SCAN+rVV10 single point with band energies, 3 runs (15 atoms, spin-polarised): from 85 s (25 k-points, bands at 14 k-points) to 4.7 min (108 k-points, bands at 68 k-points) on 16 vCPUs (Intel Xeon), summing to 9.6 min.", "Our DFT code, r²SCAN+rVV10+SOC single point with band energies (15 atoms, 25 k-points, bands at 14 k-points): 12 min on 16 vCPUs (Intel Xeon).", "Together these used 16 vCPU-hours."]}}